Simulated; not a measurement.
{"formula": "Bi4O4Se3", "space_group": "Amm2", "property": "vacancy", "of": {"defect": "Se vacancy", "charge": 0}, "method": {"name": "r²SCAN supercell, relaxed in a fixed cell", "program": "dft", "known_error": "In 25 pure metals the vacancy's energy was 0.3 eV from the measured one on average and up to 1.1 eV off, and five vacancies other than O's in compounds with a gap were 0.2 to 1.1 eV too low; no alloy or metallic compound was checked, and of magnetic compounds only two oxides, whose O vacancies were 0.3 and 0.9 eV too high."}, "notes": ["Only the neutral defect was calculated, though in a crystal with a gap a charged one may cost less.", "An element's sites are numbered in the order in which the structure lists them.", "The values leave out spin–orbit coupling.", "The remaining notes are on the crystal's structure and ground state.", "The ground state's two gaps alone don't show whether spin–orbit coupling has inverted the bands.", "Without spin–orbit coupling, the gap in r²SCAN of a compound of Pb, Bi or Po can be far wider than the real one, as it is in PbTe and Bi₂Te₃.", "With spin–orbit coupling a gap in r²SCAN is usually too narrow, unless the bands are inverted, so it needn't be nearer the real one than the gap without."], "caution": "Some of these results are doubtful; see the notes after them.", "structure": {"cell": {"a": 8.379, "b": 3.923, "c": 13.282}, "sites": [["Bi", "2a", 0, 0, 0], ["Bi", "2b", 0.5, 0, 0.0165], ["Bi", "4c", 0.2324, 0, 0.6879], ["O", "2a", 0, 0, 0.5824], ["O", "2b", 0.5, 0, 0.612], ["O", "4c", 0.2402, 0, 0.0848], ["Se", "2a", 0, 0, 0.2969], ["Se", "4c", 0.3542, 0, 0.3516]], "relaxed_in": "r²SCAN", "starting_structure": "a calculated one, made by putting other elements into a structure from the Materials Project or the Crystallography Open Database and relaxing it with the learned potential PET-OMat"}, "values": {"formation_energy_with_its_atom_put_in_its_element_eV": null, "element_as": null, "change_of_net_moment_muB": null}, "ground_state": {"method": "r²SCAN", "program": "dft", "energy_above_hull_meV_per_atom": 49, "magnetic_order": "none"}, "notes_on_the_results": {"notes": ["Another defect let the crystal relax to a form that is 5 meV per atom lower, so the crystal is unstable at 0 K, and these numbers are for the undistorted form.", "Its energy isn't settled. Of the 41 atoms over 5.2 Å away, it moves 3 by more than the 0.5 Å that is allowed. The largest such move is Se's 1.29 Å, so the supercell may be too small for it, or the crystal unstable. In a supercell of 66 atoms that repeats every 11.8 Å, the calculation gave −0.42 eV for the vacancy on Se1, against trigonal Se (space group P3_121). A lone vacancy's energy in this crystal may be very different, so nothing here counts as a value. A learned potential (PET-OMat) gave DFT its first guess. Six further starting structures for DFT, on one of the sites, had a new bond or two between the vacancy's anions, or one anion moved into the empty site. One of the first kind gave the lowest form, though those anions moved apart again. Such a starting structure might lower another site too."]}, "run_times": {"this_property": ["The learned potential PET-OMat, relaxations of a supercell with a vacancy (65 atoms, 2 defect positions): 57 s on 16 vCPUs (AMD EPYC).", "r²SCAN relaxation in a fixed cell, 10 runs (65 atoms, 2×2×2 k-mesh): from 31 s (8 steps) to 1.8 min (18 steps) on 16 vCPUs (AMD EPYC), summing to 10 min.", "r²SCAN relaxation in a fixed cell (66 atoms, 2×2×2 k-mesh, 15 steps): 8 s on one H100 GPU.", "r²SCAN single point, 14 runs: from 32 s (11 atoms, 270 k-points) to 16 min (65 atoms, 2×2×2 k-mesh, spin-polarised) on 4 vCPUs, summing to 39 min.", "r²SCAN single point, 8 runs (65 atoms): from 25 s (2×2×2 k-mesh, spin-polarised) to 2.3 min (45 k-points) on 16 vCPUs, summing to 7.7 min.", "r²SCAN single point, 3 runs: from 5 s (65 atoms, 2×2×2 k-mesh, spin-polarised) to 7 s (66 atoms, 45 k-points) on one H100 GPU, summing to 17 s.", "r²SCAN single point (11 atoms, 48 k-points): 12 s on 4 vCPUs (AMD EPYC).", "Together these used 7.6 vCPU-hours and 25 s of an H100.", "Its runs, timed or not, include those on the perfect crystal, but not any shared ones behind its element's energy."]}}